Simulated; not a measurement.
{"formula": "Mg4AuGa3", "space_group": "P4/mmm", "property": "Bader charges", "method": {"name": "r²SCAN, with Bader's analysis of the density", "program": "our DFT code", "known_error": "In our tests on over 100 crystals, our DFT code's and VASP's mean charges of an element differed by 0.01 e in the median, and by about 0.3 e at most, in perchlorates, where our DFT code's match a calculation with all the electrons."}, "notes": ["Sites are numbered by element in the order of the structure's list, and are given only where an element's atoms differ by 0.05 e or more.", "A Bader charge is not an oxidation state: in a salt it's usually smaller, and in an alloy it also counts how the atoms share the space.", "Our own script averages the atoms' charges, and gives any maximum of the density on a bond between two like atoms of a non-metal or metalloid to those atoms.", "Electrons between the atoms, as in an electride, count as an atom's unless the density has a maximum there.", "The values leave out spin–orbit coupling."], "values": {"mean_charges_e": {"Mg": 1.57, "Au": -2.18, "Ga": -1.37}, "charges_of_unlike_sites_e": {"Ga1": -1.34, "Ga2": -1.26, "Ga3": -1.5}, "mean_basin_volumes_Å3": {"Mg": 6.3, "Au": 34.0, "Ga": 29.0}}, "structure": {"cell": {"a": 4.59, "c": 6.927}, "sites": [["Mg", "4i", 0, 0.5, 0.2432], ["Au", "1a", 0, 0, 0], ["Ga", "1b", 0, 0, 0.5], ["Ga", "1c", 0.5, 0.5, 0], ["Ga", "1d", 0.5, 0.5, 0.5]], "relaxed_in": "r²SCAN", "starting_structure": "a calculated one from the Alexandria database"}, "ground_state": {"method": "r²SCAN", "program": "our DFT code", "energy_above_hull_meV_per_atom": 48, "magnetic_order": "none"}, "run_times": {"this_property": ["Our DFT code, r²SCAN single point with Bader charges (8 atoms, 640 k-points): 14 s on 4 vCPUs (AMD EPYC)."]}}